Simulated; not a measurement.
{"formula": "Nd3Ir4Sn13", "space_group": "Pm-3n", "property": "electric field gradients and quadrupole couplings", "method": {"name": "r²SCAN", "program": "our DFT code", "known_error": "These runs use's own PAW data, which differ from the ground state's."}, "notes": ["The gradients are for atoms at rest. Vzz is the tensor's principal value of largest size. A coupling is the size of eQVzz/h, for the isotope's tabulated quadrupole moment Q (Stone, IAEA, INDC(NDS)-0833, 2021). A site's number counts its element's sites in the structure's order.", "Spin–orbit coupling is left out, which can move the gradients at and beside Ir and Sn. In our tests it moved some heavy elements' by next to nothing, and Bi's in Bi₂Se₃ by over half.", "In our tests on five metals of lanthanides with 4f in the core, each relaxed in both codes, our DFT code's and VASP's gradients at atoms other than the lanthanide and Pt differed by up to a quarter, and small ones and their asymmetries by more.", "Any hyperfine field from the 4f moments of Nd is left out.", "The remaining notes are on the crystal's structure and ground state.", "Nd is calculated as trivalent, with its 4f electrons held in the core, so their moment and levels are left out. Its PAW file is pslibrary's, regenerated with an added f projector that was set by agreement with VASP.", "The ground state's values with spin–orbit coupling are our DFT code's without it, plus the changes that VASP finds in r²SCAN, since our DFT code can't add it with our PAW files that hold 4f electrons in the core."], "caution": "Some of these results are doubtful; see the notes after them.", "structure": {"cell": {"a": 9.763}, "sites": [["Nd", "6c", 0.25, 0, 0.5], ["Ir", "8e", 0.25, 0.25, 0.25], ["Sn", "2a", 0, 0, 0], ["Sn", "24k", 0, 0.1522, 0.3061]], "relaxed_in": "r²SCAN", "starting_structure": "a calculated one from the Materials Project"}, "values": {"sites": {"Nd": {"Vzz_1e21_V_per_m2": null}, "Ir": {"Vzz_1e21_V_per_m2": 4.43, "asymmetry": 0.0, "Vzz_axis": "along ⟨111⟩", "isotope": "191Ir", "quadrupole_coupling_size_MHz": 87.4, "highest_NQR_line_MHz": 43.7}, "Sn1": {"Vzz_1e21_V_per_m2": 0.0}, "Sn2": {"Vzz_1e21_V_per_m2": 23.4, "asymmetry": 0.64}}}, "ground_state": {"method": "r²SCAN", "program": "our DFT code", "energy_above_hull_meV_per_atom": 0, "magnetic_order_without_4f_moments": "none"}, "notes_on_the_results": {"notes": ["In 10²¹ V/m², Vzz comes out as +10.8 (asymmetry 0.00) at Nd. That isn't given as a value, since the 4f electrons are frozen as a round shell, which leaves out their own gradient.", "Among the atoms of Ir, Vzz lies along 4 different directions.", "By Löwdin's projections in our DFT code, Ir's d orbitals hold 8.20 electrons, and dxy + dx²−y² − (dxz + dyz)/2 − dz² is +0.08, with z along the axis of Vzz. These counts move charge from anions to cations, so they compare only between sites with like neighbours, and to about 0.03 electron. A positive imbalance makes Vzz more positive, but uneven p orbitals, which aren't counted, often outweigh it.", "The gradient at Ir is less sure than the known error says.", "At Sn2, a coarser mesh of k-points may change the gradient by up to a quarter, or by 0.04 × 10²¹ V/m² where it is small."]}, "run_times": {"this_property": ["Our DFT code, r²SCAN single point with electric field gradients (40 atoms, 108 k-points): 91 s on 4 vCPUs (Intel Xeon).", "Our DFT code, r²SCAN single point with electric field gradients on a coarser k-mesh as a check (40 atoms, 54 k-points): 66 s on 4 vCPUs (Intel Xeon).", "Our DFT code, r²SCAN single point (40 atoms, 5×5×5 k-mesh): 52 s on 16 vCPUs (Intel Xeon).", "Together these used 24 vCPU-minutes."]}}